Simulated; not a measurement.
{"series": "Core levels of the products of the adsorption of RuO4 on Si(111)", "what_changes": "how the surface is ended", "about": "These values are gathered from the members' own records, and the series may have further members that aren't given here. A pair of members is compared in the methods that have both. The methods disagree on it if two put it in opposite orders, each by more than any stated margin, and it's otherwise too close to tell if one is within that margin. Signs are counted likewise. A percentage is null where the mean size is within the margin. Agreement between methods doesn't show that they're right.", "quantities": [{"quantity": "Ru 3d5/2 binding energy from the clean face's vacuum level, in eV", "methods_and_checks": ["Plane-wave PAW DFT in VASP 6.6.1, as the difference of total energies with and without a core hole, corrected on a surface for the hole's periodic images. Each functional takes the same structure, which r²SCAN+rVV10 in our DFT code relaxed, mostly from a learned potential's proposal. Each element's binding energies are tied to one measured line, so the functionals' agreement on their size shows little, and it's their changes between members that test them. The runs have a frozen core, and on our test molecules r²SCAN's 2p shifts of Al, Si, P and S were on average 6 to 7% larger than all-electron PySCF's, by up to 0.6 eV, and some metals' were off by as large a share or more. A small shift whose initial- and final-state parts nearly cancel can be off by a larger one. A member with unlike atoms of an element gives the sort that its note names. Unless the quantity names an element, that atom can be of another element from one member to the next, as the one that binds comes first. Outside metals each face has its own zero, its vacuum level, so a change of binding energy between faces includes that of their potentials, and spectra wouldn't show it as it stands. Members can differ in their site and coverage, and their own records have the known errors."], "members": [{"member": "Si(111), with one CH₃ on each top Si atom", "note": "3d5/2 of Ru in HO2Ru, bonded to H and 2 O, and to C of the surface; its own record has a doubt; its sort is unchecked against measurements. Its energy was slow to settle, probably as electrons drifted into a level that the hole pulls down, so every functional's value may include some or all of that transfer. Its values, but for PBEsol's, are from a second start, which stops sooner, with less transfer of electrons, and where a transfer is real the first may be the better.", "HSE06": 285.49, "PBEsol": 284.9}, {"member": "Si(111), with one Cl on each top Si atom", "note": "3d5/2 of Ru in O2Ru, bonded to 2 O, and to Cl of the surface; its own record has a doubt; its sort is unchecked against measurements. Its energy was slow to settle, probably as electrons drifted into a level that the hole pulls down, so every functional's value may include some or all of that transfer.", "r²SCAN": 287.74, "HSE06": 288.43, "PBEsol": 287.25}, {"member": "Si(111), with one H on each top Si atom", "note": "3d5/2 of Ru in H2O4Ru, bonded to 4 O, and to 3 Si of the surface; its own record has a doubt; its sort is unchecked against measurements. Its energy was slow to settle, probably as electrons drifted into a level that the hole pulls down, so every functional's value may include some or all of that transfer.", "r²SCAN": 283.39, "HSE06": 283.17, "PBEsol": 283.33}]}, {"quantity": "shift from free RuO4's Ru bonded to 4 O, in eV", "methods_and_checks": ["Plane-wave PAW DFT in VASP 6.6.1, as the difference of total energies with and without a core hole, corrected on a surface for the hole's periodic images. Each functional takes the same structure, which r²SCAN+rVV10 in our DFT code relaxed, mostly from a learned potential's proposal. Each element's binding energies are tied to one measured line, so the functionals' agreement on their size shows little, and it's their changes between members that test them. The runs have a frozen core, and on our test molecules r²SCAN's 2p shifts of Al, Si, P and S were on average 6 to 7% larger than all-electron PySCF's, by up to 0.6 eV, and some metals' were off by as large a share or more. A small shift whose initial- and final-state parts nearly cancel can be off by a larger one. A member with unlike atoms of an element gives the sort that its note names. Unless the quantity names an element, that atom can be of another element from one member to the next, as the one that binds comes first. Outside metals each face has its own zero, its vacuum level, so a change of binding energy between faces includes that of their potentials, and spectra wouldn't show it as it stands. Members can differ in their site and coverage, and their own records have the known errors."], "members": [{"member": "Si(111), with one CH₃ on each top Si atom", "note": "3d5/2 of Ru in HO2Ru, bonded to H and 2 O, and to C of the surface; counted from free RuO4's Ru bonded to 4 O; its own record has a doubt; its sort is unchecked against measurements. Its energy was slow to settle, probably as electrons drifted into a level that the hole pulls down, so every functional's value may include some or all of that transfer. Its values, but for PBEsol's, are from a second start, which stops sooner, with less transfer of electrons, and where a transfer is real the first may be the better.", "r²SCAN": -10.36, "HSE06": -10.72, "PBEsol": -9.95}, {"member": "Si(111), with one Cl on each top Si atom", "note": "3d5/2 of Ru in O2Ru, bonded to 2 O, and to Cl of the surface; counted from free RuO4's Ru bonded to 4 O; its own record has a doubt; its sort is unchecked against measurements. Its energy was slow to settle, probably as electrons drifted into a level that the hole pulls down, so every functional's value may include some or all of that transfer.", "r²SCAN": -7.91, "HSE06": -7.78, "PBEsol": -7.59}, {"member": "Si(111), with one H on each top Si atom", "note": "3d5/2 of Ru in H2O4Ru, bonded to 4 O, and to 3 Si of the surface; counted from free RuO4's Ru bonded to 4 O; its own record has a doubt; its sort is unchecked against measurements. Its energy was slow to settle, probably as electrons drifted into a level that the hole pulls down, so every functional's value may include some or all of that transfer.", "r²SCAN": -12.26, "HSE06": -13.04, "PBEsol": -11.51}], "agreement": {"margin": 0.1, "all methods": {"on_each_member's_sign": {"agree": 3, "disagree": 0}, "on_each_pair's_order": {"agree": 3, "disagree": 0}}, "HSE06 against r²SCAN": {"on_each_member's_sign": {"agree": 3, "disagree": 0}, "on_each_pair's_order": {"agree": 3, "disagree": 0}, "mean_difference": -0.337, "mean_absolute_difference_as_percent_of_the_mean_size": 4.2, "mean_absolute_difference_in_changes_between_members_as_percent_of_their_mean_size": 20.9}, "PBEsol against r²SCAN": {"on_each_member's_sign": {"agree": 3, "disagree": 0}, "on_each_pair's_order": {"agree": 3, "disagree": 0}, "mean_difference": 0.493, "mean_absolute_difference_as_percent_of_the_mean_size": 4.8, "mean_absolute_difference_in_changes_between_members_as_percent_of_their_mean_size": 9.9}}}, {"quantity": "O 1s binding energy from the clean face's vacuum level, in eV", "methods_and_checks": ["Plane-wave PAW DFT in VASP 6.6.1, as the difference of total energies with and without a core hole, corrected on a surface for the hole's periodic images. Each functional takes the same structure, which r²SCAN+rVV10 in our DFT code relaxed, mostly from a learned potential's proposal. Each element's binding energies are tied to one measured line, so the functionals' agreement on their size shows little, and it's their changes between members that test them. The runs have a frozen core, and on our test molecules r²SCAN's 2p shifts of Al, Si, P and S were on average 6 to 7% larger than all-electron PySCF's, by up to 0.6 eV, and some metals' were off by as large a share or more. A small shift whose initial- and final-state parts nearly cancel can be off by a larger one. A member with unlike atoms of an element gives the sort that its note names. Unless the quantity names an element, that atom can be of another element from one member to the next, as the one that binds comes first. Outside metals each face has its own zero, its vacuum level, so a change of binding energy between faces includes that of their potentials, and spectra wouldn't show it as it stands. Members can differ in their site and coverage, and their own records have the known errors."], "members": [{"member": "Si(111), with one CH₃ on each top Si atom", "note": "1s of O, bonded to 2 Si of the surface; its sort is unchecked against measurements", "r²SCAN": 534.96, "HSE06": 534.9, "PBEsol": 535.01}, {"member": "Si(111), with one Cl on each top Si atom", "note": "1s of O, bonded to 2 Si of the surface; its sort is unchecked against measurements", "r²SCAN": 536.69, "HSE06": 536.68, "PBEsol": 536.69}, {"member": "Si(111), with one H on each top Si atom", "note": "1s of O in H2O4Ru, bonded to Ru, and to 2 Si of the surface; its own record has a doubt; its sort is unchecked against measurements. Its energy was slow to settle, probably as electrons drifted into a level that the hole pulls down, so every functional's value may include some or all of that transfer.", "r²SCAN": 536.3, "HSE06": 536.18, "PBEsol": 536.41}], "agreement": {"margin": 0.1, "all methods": {"on_each_member's_sign": {"agree": 3, "disagree": 0}, "on_each_pair's_order": {"agree": 3, "disagree": 0}}, "HSE06 against r²SCAN": {"on_each_member's_sign": {"agree": 3, "disagree": 0}, "on_each_pair's_order": {"agree": 3, "disagree": 0}, "mean_difference": -0.0633, "mean_absolute_difference_as_percent_of_the_mean_size": 0.0, "mean_absolute_difference_in_changes_between_members_as_percent_of_their_mean_size": 6.4}, "PBEsol against r²SCAN": {"on_each_member's_sign": {"agree": 3, "disagree": 0}, "on_each_pair's_order": {"agree": 3, "disagree": 0}, "mean_difference": 0.0533, "mean_absolute_difference_as_percent_of_the_mean_size": 0.0, "mean_absolute_difference_in_changes_between_members_as_percent_of_their_mean_size": 6.4}}}, {"quantity": "shift from free RuO4's O bonded to Ru, in eV", "methods_and_checks": ["Plane-wave PAW DFT in VASP 6.6.1, as the difference of total energies with and without a core hole, corrected on a surface for the hole's periodic images. Each functional takes the same structure, which r²SCAN+rVV10 in our DFT code relaxed, mostly from a learned potential's proposal. Each element's binding energies are tied to one measured line, so the functionals' agreement on their size shows little, and it's their changes between members that test them. The runs have a frozen core, and on our test molecules r²SCAN's 2p shifts of Al, Si, P and S were on average 6 to 7% larger than all-electron PySCF's, by up to 0.6 eV, and some metals' were off by as large a share or more. A small shift whose initial- and final-state parts nearly cancel can be off by a larger one. A member with unlike atoms of an element gives the sort that its note names. Unless the quantity names an element, that atom can be of another element from one member to the next, as the one that binds comes first. Outside metals each face has its own zero, its vacuum level, so a change of binding energy between faces includes that of their potentials, and spectra wouldn't show it as it stands. Members can differ in their site and coverage, and their own records have the known errors."], "members": [{"member": "Si(111), with one CH₃ on each top Si atom", "note": "1s of O, bonded to 2 Si of the surface; counted from free RuO4's O bonded to Ru; its sort is unchecked against measurements", "r²SCAN": -4.35, "HSE06": -4.48, "PBEsol": -4.41}, {"member": "Si(111), with one Cl on each top Si atom", "note": "1s of O, bonded to 2 Si of the surface; counted from free RuO4's O bonded to Ru; its sort is unchecked against measurements", "r²SCAN": -2.62, "HSE06": -2.7, "PBEsol": -2.72}, {"member": "Si(111), with one H on each top Si atom", "note": "1s of O in H2O4Ru, bonded to Ru, and to 2 Si of the surface; counted from free RuO4's O bonded to Ru; its own record has a doubt; its sort is unchecked against measurements. Its energy was slow to settle, probably as electrons drifted into a level that the hole pulls down, so every functional's value may include some or all of that transfer.", "r²SCAN": -3.02, "HSE06": -3.2, "PBEsol": -3.01}], "agreement": {"margin": 0.1, "all methods": {"on_each_member's_sign": {"agree": 3, "disagree": 0}, "on_each_pair's_order": {"agree": 3, "disagree": 0}}, "HSE06 against r²SCAN": {"on_each_member's_sign": {"agree": 3, "disagree": 0}, "on_each_pair's_order": {"agree": 3, "disagree": 0}, "mean_difference": -0.13, "mean_absolute_difference_as_percent_of_the_mean_size": 3.9, "mean_absolute_difference_in_changes_between_members_as_percent_of_their_mean_size": 5.8}, "PBEsol against r²SCAN": {"on_each_member's_sign": {"agree": 3, "disagree": 0}, "on_each_pair's_order": {"agree": 3, "disagree": 0}, "mean_difference": -0.05, "mean_absolute_difference_as_percent_of_the_mean_size": 1.7, "mean_absolute_difference_in_changes_between_members_as_percent_of_their_mean_size": 6.4}}}, {"quantity": "shift from the substrate's own line, of a surface atom that the species has changed, in eV", "methods_and_checks": ["Plane-wave PAW DFT in VASP 6.6.1, as the difference of total energies with and without a core hole, corrected on a surface for the hole's periodic images. Each functional takes the same structure, which r²SCAN+rVV10 in our DFT code relaxed, mostly from a learned potential's proposal. Each element's binding energies are tied to one measured line, so the functionals' agreement on their size shows little, and it's their changes between members that test them. The runs have a frozen core, and on our test molecules r²SCAN's 2p shifts of Al, Si, P and S were on average 6 to 7% larger than all-electron PySCF's, by up to 0.6 eV, and some metals' were off by as large a share or more. A small shift whose initial- and final-state parts nearly cancel can be off by a larger one. A member with unlike atoms of an element gives the sort that its note names. Unless the quantity names an element, that atom can be of another element from one member to the next, as the one that binds comes first. Outside metals each face has its own zero, its vacuum level, so a change of binding energy between faces includes that of their potentials, and spectra wouldn't show it as it stands. Members can differ in their site and coverage, and their own records have the known errors."], "members": [{"member": "Si(111), with one CH₃ on each top Si atom", "note": "2p3/2 of surface Si bonded to Si, and to 3 O of the species; its sort is unchecked against measurements", "r²SCAN": 2.1, "HSE06": 2.07, "PBEsol": 1.82}, {"member": "Si(111), with one Cl on each top Si atom", "note": "2p3/2 of surface Si bonded to Si, and to 3 O of the species; its sort is unchecked against measurements", "r²SCAN": 1.64, "HSE06": 1.55, "PBEsol": 1.41}, {"member": "Si(111), with one H on each top Si atom", "note": "2p3/2 of surface Si bonded to 3 Si, and to O of the species; its sort is unchecked against measurements", "r²SCAN": 0.83, "HSE06": 0.83, "PBEsol": 0.75}], "agreement": {"margin": 0.1, "all methods": {"on_each_member's_sign": {"agree": 3, "disagree": 0}, "on_each_pair's_order": {"agree": 3, "disagree": 0}}, "HSE06 against r²SCAN": {"on_each_member's_sign": {"agree": 3, "disagree": 0}, "on_each_pair's_order": {"agree": 3, "disagree": 0}, "mean_difference": -0.04, "mean_absolute_difference_as_percent_of_the_mean_size": 2.6, "mean_absolute_difference_in_changes_between_members_as_percent_of_their_mean_size": 7.1}, "PBEsol against r²SCAN": {"on_each_member's_sign": {"agree": 3, "disagree": 0}, "on_each_pair's_order": {"agree": 3, "disagree": 0}, "mean_difference": -0.197, "mean_absolute_difference_as_percent_of_the_mean_size": 12.9, "mean_absolute_difference_in_changes_between_members_as_percent_of_their_mean_size": 15.7}}}]}